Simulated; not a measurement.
{"formula": "Mg2Co2Ge", "space_group": "P4/mbm", "property": "magnetocrystalline anisotropy and orbital moments", "method": {"name": "r²SCAN with spin–orbit coupling, in the projected form, by second variation, summed by tetrahedra, without the spins' canting", "program": "dft", "known_error": "On 20 ferromagnetic metals in our tests, given their measured structures and orders, it had the measured easy direction for 16 and the anisotropy constant within a factor of two for 10, but another order can reverse its sign. r²SCAN has no unique form for spins that can tilt. On 60 random magnets with small cells, in the DFT code but with smearing, older PAW data and coarser k-meshes, the spin–orbit part in its multicollinear form, which we trust less, differed from the projected form's by a median of 21%, and had the other sign for 6."}, "notes": ["The anisotropy is for 0 K, and includes the dipolar energy. We haven't tested the orbital moments against measurements.", "The remaining notes are on the crystal's structure and ground state.", "r²SCAN puts the magnetic metals Cr, Fe and Co too low in energy beside many of their compounds, so one that has been made can seem unstable, most of all where that element is among its competing phases.", "r²SCAN can give a metal moments that are too large, or that the real one lacks, and can choose the wrong order."], "values": {"anisotropy_constant_MJ_per_m3": 0.5, "anisotropy_energy_meV_per_magnetic_atom": 0.12, "easy_axis": "c", "direction_is_clear_of_the_k_point_error": true, "orbital_moments_μB": {"spins along c": {"Co": 0.074}, "spins along a": {"Co": 0.064}}}, "structure": {"cell": {"a": 5.952, "c": 4.255}, "sites": [["Mg", "4g", 0.1692, 0.6692, 0], ["Co", "4h", 0.3674, 0.8674, 0.5], ["Ge", "2b", 0, 0, 0.5]], "relaxed_in": "r²SCAN", "starting_structure": "a calculated one from the Alexandria database"}, "ground_state": {"method": "r²SCAN", "program": "dft", "energy_above_hull_meV_per_atom": 168, "magnetic_order": "antiferromagnetic"}, "notes_on_the_results": {"notes": ["In the calculated order, spins are parallel out to 2.23 Å, and opposed in all of the Co–Co pairs at 3.29 Å and in all at 4.25 Å. The real crystal's pattern can be another.", "Spin–orbit coupling is added to the collinear state by second variation. In r²SCAN the spin moments within atomic spheres are Co ±1.32 μB.", "The easy axis is c. Spins at right angles to it, along a, cost 0.117 meV per magnetic atom more, so K = 0.50 MJ/m³, to within about 0.02 from the k-points and how they are summed.", "In meV per magnetic atom, the energy along a less that along c is made of +0.131 from spin–orbit coupling in second variation with smearing, −0.011 from removing the smearing and −0.003 from the dipolar fields between the atoms (without a sample's shape). Half the change in each element's spin–orbit energy is Mg −0.001, Co +0.135, Ge −0.002. That splits what two elements cause together equally between them, and would add up to the first part if second order were exact.", "Orbital moments are means over a site's atoms, projected on orthogonalised (Löwdin) atomic orbitals, in second variation, and positive where parallel to the atom's spin.", "The dipolar part is summed over the spin density of the run without spin–orbit coupling. It leaves out each atom's field on itself, taking an atom to be all the points that lie nearest to it. With touching spheres as the atoms, it would be −0.005 meV per magnetic atom, in place of −0.003.", "In its projected form, r²SCAN sees the spin density only along the direction that is being tested, so a tilt of the spins away from that direction has no exchange field. Symmetry lets the spins cant when they lie along some of these directions. The projected form leaves out the energy of that canting, which can exceed the whole anisotropy, and reverse its sign.", "The finest k-mesh has 1,960 points. The directions' energies are summed on it by tetrahedra, which have no smearing but converge more slowly with the k-mesh. The density, the spin and orbital moments and the elements' shares have a Gaussian smearing of 0.1 eV. The PAW data and the cutoff, of 561 eV, are the defaults of the DFT code."]}, "run_times": {"this_property": ["r²SCAN single point (20 atoms, 245 k-points, spin-polarised): 86 s on 8 vCPUs (Intel Xeon).", "NumPy and SciPy, dipolar sum over the spin density: 23 s on 8 vCPUs (Intel Xeon).", "r²SCAN single point with force-theorem magnetic anisotropy, continued from the converged state (20 atoms, 245 k-points, 1,960-point k-mesh for the non-self-consistent bands, spin-polarised): 15 min on 8 vCPUs (Intel Xeon).", "Together these used 2.2 vCPU-hours."]}}